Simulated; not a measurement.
{"formula": "C9H5NO3", "space_group": "Pbcn", "property": "Bader charges", "method": {"name": "r²SCAN+rVV10, with Bader's analysis of the density", "program": "our DFT code", "known_error": "In our tests on over 100 crystals, our DFT code's and VASP's mean charges of an element differed by 0.01 e in the median, and by about 0.3 e at most, in perchlorates, where our DFT code's match a calculation with all the electrons."}, "notes": ["Sites are numbered by element in the order of the structure's list, and are given only where an element's atoms differ by 0.05 e or more.", "A Bader charge is not an oxidation state: in a salt it's usually smaller, and in an alloy it also counts how the atoms share the space.", "Our own script averages the atoms' charges, and gives any maximum of the density on a bond between two like atoms of a non-metal or metalloid to those atoms."], "caution": "The crystal's structure or ground state is in some doubt; see the notes after the results.", "structure": {"cell": {"a": 5.107, "b": 18.603, "c": 7.81}, "sites": [["C", "4c", 0, 0.0323, 0.25], ["C", "4c", 0, 0.1432, 0.25], ["C", "4c", 0, 0.8103, 0.25], ["C", "8d", 0.1649, 0.0839, 0.1656], ["C", "8d", 0.192, 0.0781, 0.6644], ["C", "8d", 0.194, 0.1519, 0.6631], ["H", "4c", 0, 0.7521, 0.25], ["H", "8d", 0.1508, 0.3208, 0.0951], ["H", "8d", 0.1643, 0.4548, 0.0995], ["O", "4c", 0, 0.208, 0.25], ["O", "8d", 0.1482, 0.4173, 0.5677], ["N", "4c", 0, 0.9576, 0.25]], "relaxed_in": "r²SCAN+rVV10", "starting_structure": "a measured one from the Crystallography Open Database"}, "values": {"mean_charges_e": {"C": 0.48, "H": 0.15, "O": -1.23, "N": -1.41}, "charges_of_unlike_sites_e": {"C1": 0.3, "C2": 1.03, "C3": 0.01, "C4": 1.04, "C5": 0.4, "C6": 0.05, "H1": 0.12, "H2": 0.13, "H3": 0.19}, "mean_basin_volumes_Å3": {"C": 9.2, "H": 5.7, "O": 19.1, "N": 11.0}}, "ground_state": {"method": "r²SCAN+rVV10", "program": "our DFT code", "energy_above_hull_meV_per_atom": 370, "magnetic_order": "none"}, "notes_on_the_results": {"notes": ["The basins leave out 3% of the cell, where the density is under 0.001 electrons per bohr³.", "The remaining notes are on the crystal's structure and ground state.", "In our tests on crystals of molecules, so narrow a gap in r²SCAN+rVV10 was typically 25 to 40% narrower than HSE06's, which may itself be too narrow."]}, "run_times": {"this_property": ["Our DFT code, r²SCAN+rVV10 single point with Bader charges (72 atoms, 48 k-points): 28 s on 16 vCPUs (AMD EPYC)."]}}